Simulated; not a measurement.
{"formula": "CsTa(PO4)2", "space_group": "C2/m", "property": "relaxed structure and formation energy", "method": {"name": "r²SCAN", "program": "dft", "known_error": "On oxides and halides in our tests, it missed measured formation enthalpies by 0.07 eV per atom and volumes by 1% on average. Its competing phases and elements may have used any of our builds. Put on one zero, their energies agreed within 0.13 meV per atom in nine of ten, but about one magnetic run in fifty ended in another state."}, "notes": ["A learned potential took the relaxation's first steps, and DFT finished it. No distortion of lower symmetry was looked for, except any that an order of spins or orbitals brings, so the crystal may be unstable against one.", "The values with spin–orbit coupling rest on a further run, with no atom moved. All the others leave it out.", "The hull is built from a list of measured and predicted phases of these elements, in the same method. Most of those were relaxed by a learned potential and then loosely by DFT, which in a few left the potential's cell as it was.", "In our tests the cohesive energies of 22 transition metals missed by 0.4 eV per atom on average, and a compound carries its elements' errors in proportion.", "A label such as O1 counts that element's sites, in the structure's order.", "The formation energy is relative to bcc Cs, bcc Ta, black P (measured enthalpies usually start from red P or else from white P, which lies higher) and O₂ molecules.", "Our list of phases has no other structure of this formula, so none was compared.", "In a wide-gap oxide of Ti, V, Nb, Ta, Mo or W, the gap in r²SCAN is typically 0 to 15% below the measured edge of absorption, by our tests."], "structure": {"cell": {"a": 8.737, "b": 5.246, "c": 8.879, "beta": 93.39}, "sites": [["Cs", "2a", 0, 0, 0], ["Ta", "2c", 0, 0, 0.5], ["P", "4i", 0.3563, 0, 0.6922], ["O", "4i", 0.2113, 0, 0.5813], ["O", "4i", 0.322, 0, 0.8531], ["O", "8j", 0.0486, 0.2636, 0.3521]], "relaxed_in": "r²SCAN", "before_relaxation": {"source": "a calculated one from the Materials Project", "space_group": "C2/m", "cell": {"a": 8.845, "b": 5.291, "c": 9.017, "beta": 93.28}, "sites": [["Cs", "2a", 0, 0, 0], ["Ta", "2c", 0, 0, 0.5], ["P", "4i", 0.3551, 0, 0.6918], ["O", "4i", 0.2086, 0, 0.5848], ["O", "4i", 0.3239, 0, 0.8525], ["O", "8j", 0.0514, 0.2634, 0.3541]]}}, "values": {"formation_energy_eV_per_atom": -2.688, "energy_above_hull_meV_per_atom": 0, "cohesive_energy_eV_per_atom": 5.87, "band_gap_eV": 3.98, "gap_is_direct": false, "least_direct_gap_eV": 4.06, "density_g_per_cm3": 4.12, "volume_Å3_per_atom": 16.93, "magnetic_order": "none", "formation_energy_with_spin_orbit_eV_per_atom": -2.686, "band_gap_with_spin_orbit_eV": 3.9, "least_direct_gap_with_spin_orbit_eV": 3.98, "dimensions_of_bonding": 3, "is_polar": false, "nearest_neighbours_Å": {"P–O": 1.48, "Ta–O": 1.94, "Cs–O": 3.17}, "neighbours": {"Cs": "10 O (2 at 3.17, 4 at 3.28 and 4 at 3.42 Å)", "Ta": "6 O (2 at 1.94 and 4 at 1.97 Å) [TaO₆ octahedron]", "P": "4 O (1 at 1.48 and 3 at 1.56 Å)", "O1": "1 P at 1.56 Å and 1 Ta at 1.94 Å (P–O–Ta 163°)", "O2": "1 P at 1.48 Å and 3 Cs (1 at 3.17 and 2 at 3.28 Å)", "O3": "1 P at 1.56 Å, 1 Ta at 1.97 Å (P–O–Ta 150°) and 1 Cs at 3.42 Å"}, "lowest_mixture_of_other_formulas": [{"formula": "TaO(PO4)", "space_group": "Pnma", "share_of_atoms": 0.583, "formation_energy_eV_per_atom": -2.812, "structure_is_from": "the Materials Project"}, {"formula": "CsPO3", "space_group": "P2_1/c", "share_of_atoms": 0.417, "formation_energy_eV_per_atom": -2.452, "structure_is_from": "the Materials Project"}], "energy_above_that_mixture_meV_per_atom": -26}, "notes_on_the_results": {"notes": ["Through its 6 O, Ta shares corners with 6 P. Through its 4 O, P shares corners with 3 Ta. That count leaves out Cs.", "The relaxed crystal is itself among the listed phases, one from the Materials Project, and the Materials Project or the COD lists a sample in its space group.", "No moments survive from a start with parallel spins.", "The band gap is indirect, from the zone-boundary point k = (1, 0, −0.5) to Γ. The least direct gap lies at the zone-boundary point k = (0, 0, 0.5). Here k is in the reciprocal axes of the conventional cell."]}, "run_times": {"relaxation_and_ground_state": ["r²SCAN single point, 3 runs (12 atoms): from 6 s (36 k-points) to 11 s (180 k-points) on 4 vCPUs (AMD EPYC), summing to 26 s.", "r²SCAN relaxation (12 atoms, 50 k-points, 6 steps): 22 s on 4 vCPUs (AMD EPYC).", "r²SCAN single point with band energies, 2 runs (12 atoms, 50 k-points): 11 s (bands at 16 k-points) and 26 s (bands at 79 k-points) on 4 vCPUs (AMD EPYC).", "r²SCAN+SOC single point with band energies (12 atoms, 36 k-points, bands at 12 k-points): 8 s on 16 vCPUs (AMD EPYC).", "Together these used 7.8 vCPU-minutes."]}}